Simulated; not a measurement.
{"formula": "AsOF", "space_group": "Cc", "property": "Seebeck coefficient against doping and temperature", "of": {"carriers": "holes"}, "method": {"name": "Boltzmann equation at a constant relaxation time, on HSE06's bands with spin–orbit coupling, as our own script fitted them to its levels and r²SCAN's", "program": "The DFT code and BoltzTraP2 26.3.1", "known_error": "In our only tests with gaps over 1 eV in r²SCAN, on three oxides and TiCoSb, whose gaps reach 2.2 eV, it fell short of all 14 measured coefficients, typically by a third."}, "notes": ["BoltzTraP2 interpolated the bands from 645 k-points that symmetry leaves distinct, and misses further points near the edges by about 1 meV.", "Each mass is that of one parabolic band with as many holes and the same conductivity or Seebeck coefficient.", "While one sign of carrier conducts, the coefficient depends on how the relaxation time changes with energy, and not on its length. The second set of values has scattering in proportion to the density of states, which in doped crystals missed measurements by more, nearly always falling short, and sometimes had the wrong sign.", "Doping only moves the Fermi level in the static crystal's bands, which is crude at 10²¹ per cm³. Phonon drag and polarons are left out, and whether the crystal can be so doped or so heated isn't calculated.", "The remaining notes are on the crystal's structure and ground state.", "The gap in r²SCAN+rVV10 is typically 20 to 30% too narrow, by our tests."], "caution": "Some of these results are doubtful; see the notes after them.", "values": {"net_doping_per_cm3": [1e+18, 1e+19, 1e+20, 1e+21], "seebeck_coefficient_microvolt_per_K": {"300 K": [660, 462, 264, 83], "600 K": [727, 528, 330, 139], "900 K": [767, 569, 371, 177]}, "seebeck_coefficient_with_scattering_by_density_of_states_microvolt_per_K": {"300 K": [638, 440, 246, 70], "600 K": [704, 506, 308, 115], "900 K": [742, 544, 346, 152]}, "seebeck_coefficient_by_axis_microvolt_per_K": {"best conducting": {"300 K": [665, 466, 269, 89], "600 K": [736, 537, 340, 150], "900 K": [779, 581, 383, 190]}, "second": {"300 K": [654, 456, 258, 72], "600 K": [710, 512, 313, 116], "900 K": [740, 541, 342, 143]}, "third": {"300 K": [617, 419, 224, 57], "600 K": [685, 487, 289, 100], "900 K": [724, 526, 328, 136]}}, "conductivity_over_relaxation_time_1e18_per_ohm_m_s": {"300 K": [0.015, 0.15, 1.5, 14], "600 K": [0.014, 0.14, 1.3, 13], "900 K": [0.012, 0.12, 1.2, 12]}, "conductivity_over_relaxation_time_by_axis_1e18_per_ohm_m_s": {"best conducting": {"300 K": [0.028, 0.28, 2.8, 27], "600 K": [0.027, 0.27, 2.7, 26], "900 K": [0.026, 0.26, 2.6, 25]}, "second": {"300 K": [0.015, 0.15, 1.5, 13], "600 K": [0.013, 0.13, 1.3, 11], "900 K": [0.011, 0.11, 1.1, 9.2]}, "third": {"300 K": [0.0011, 0.011, 0.1, 0.65], "600 K": [0.00075, 0.0075, 0.072, 0.54], "900 K": [0.00056, 0.0056, 0.055, 0.44]}}, "fermi_level_below_the_valence_band_top_eV": {"300 K": [-0.14, -0.08, -0.02, 0.09], "600 K": [-0.33, -0.21, -0.08, 0.07], "900 K": [-0.53, -0.35, -0.17, 0.04]}, "conductivity_mass_in_electron_masses": {"300 K": [1.9, 1.9, 1.9, 2.1], "600 K": [2.1, 2.1, 2.1, 2.2], "900 K": [2.3, 2.3, 2.3, 2.4]}, "seebeck_mass_in_electron_masses": {"300 K": [3.6, 3.6, 3.5, 2.9], "600 K": [3.0, 3.0, 3.0, 2.7], "900 K": [2.8, 2.8, 2.8, 2.6]}, "highest_power_factor_over_relaxation_time_1e10_W_per_m_K2_s": {"300 K": 13, "600 K": 25, "900 K": 37}, "doping_at_that_power_factor_per_cm3": {"300 K": 3e+20, "600 K": 7e+20, "900 K": 1e+21}, "seebeck_coefficient_at_that_power_factor_microvolt_per_K": {"300 K": 165, "600 K": 169, "900 K": 177}, "gap_of_these_bands_eV": 5.48}, "structure": {"cell": {"a": 4.548, "b": 9.196, "c": 4.556, "beta": 94}, "sites": [["As", "4a", 0, 0.1186, 0], ["O", "4a", 0.0351, 0.0651, 0.374], ["F", "4a", 0.1078, 0.3839, 0.4615]], "relaxed_in": "r²SCAN+rVV10", "starting_structure": "a calculated one from the Alexandria database"}, "ground_state": {"method": "r²SCAN+rVV10", "program": "dft", "energy_above_hull_meV_per_atom": 0, "magnetic_order": "none"}, "notes_on_the_results": {"notes": ["The bands are r²SCAN's, corrected by a fit to HSE06's own levels at 69 k-points. Near the edges the fit misses a point that is left out of it by about 3 meV, on average.", "The bands have a gap of 5.48 eV, against a gap of 4.61 eV in r²SCAN with spin–orbit coupling.", "Within 0.3 eV of their top, the valence bands have maxima at the zone-boundary point k = (0.5, 0.5, 0) (2 valleys). Here k is in the reciprocal axes of the conventional cell. Valleys with a barrier of under 15 meV between them count as one.", "The values without an axis are for grains of all orientations side by side. In so low a symmetry the axes are the conductivity's principal ones, which are found anew at each doping and temperature. It can conduct under 5% as well along the third as it does at best, so the coefficient there is of little use.", "The highest power factor is sought among the dopings of 10¹⁷ to 10²¹ per cm³ that give the coefficient the carriers' own sign, and leave the Fermi level within 0.5 eV of the gap. At 900 K it is still rising at one of those limits.", "The remaining notes are on the crystal's structure and ground state.", "Learned potentials relaxed some other structures of this formula and put them higher, and DFT didn't calculate them, so one may still be lower."]}, "run_times": {"this_property": ["r²SCAN single point, 2 runs (6 atoms): 6 s (90 k-points) and 16 s (384 k-points) on 4 vCPUs (AMD EPYC).", "r²SCAN single point with band energies, 3 runs (6 atoms, 90 k-points): from 7 s (bands at 57 k-points) to 14 s (bands at 190 k-points) on 4 vCPUs (AMD EPYC), summing to 29 s.", "r²SCAN+SOC single point with band energies, 5 runs (6 atoms, 90 k-points): from 10 s (bands at 115 k-points) to 23 s (bands at 147 k-points) on 16 vCPUs (Intel Xeon), summing to 81 s.", "r²SCAN+SOC single point with band energies, 2 runs (6 atoms, 90 k-points): 20 s (bands at 21 k-points) and 23 s (bands at 28 k-points) on 4 vCPUs (Intel Xeon).", "Gaussian-process model of a hybrid's correction to the bands, 3 runs: 2 to 3 s each on 4 vCPUs (AMD EPYC), summing to 8 s.", "HSE06+SOC single point with band energies, 2 runs (6 atoms, 48 k-points, light settings): 75 s (bands at 20 k-points) and 92 s (bands at 28 k-points) on 16 vCPUs (Intel Xeon).", "BoltzTraP2, band interpolation and Boltzmann transport (6 atoms, 10 bands, 645 irreducible k-points): 12 s on 4 vCPUs (AMD EPYC).", "BoltzTraP2, band interpolation and search for valleys (6 atoms, 10 bands, 645 irreducible k-points): 8 s on 4 vCPUs (AMD EPYC).", "Together these used 74 vCPU-minutes."]}}